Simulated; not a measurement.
{"formula": "Mn3SnO8", "space_group": "P2", "property": "Mössbauer parameters", "of": {"nucleus": "119Sn"}, "method": {"name": "r²SCAN", "program": "dft", "known_error": "In our tests its isomer shifts missed 27 measured ones by 0.12 mm/s on average, and its splittings were typically a quarter off, and too large for tin(II)."}, "notes": ["The parameters are for atoms at rest. Velocities are for the γ ray of 23.87 keV. They are calculated without the U, on the structure and in the magnetic order that r²SCAN+U gave. The splitting has the sign of eQVzz, for the excited level's tabulated quadrupole moment Q of −132 mb (Stone, IAEA, INDC(NDS)-0833, 2021).", "The hyperfine field rests on the calculated magnetic order, leaves out its orbital and dipolar parts, and isn't given as a value. At Sb in Pd₂MnSb it was 15% too large (Phys. Rev. C 13, OSTI 7362589).", "The isomer shift is against CaSnO₃ or SnO₂, from the density at the nucleus by a straight line that is fitted to the measured shifts of 27 sites. How well it ranks similar crystals hasn't been tested.", "Spin–orbit coupling is left out, which can move the gradients at and beside Sn. In our tests it moved some heavy elements' by next to nothing, and Bi's in Bi₂Se₃ by over half.", "The gradients are those of the magnetic state, whose order, uneven filling of the orbitals or slight distortion can give a site a gradient or an asymmetry that the structure's symmetry forbids.", "The remaining notes are on the crystal's structure and ground state.", "In our tests on oxides, the gap in r²SCAN with a U missed measured ones by 0.5 eV on average, and was about as often too wide as too narrow.", "r²SCAN+U can choose the wrong magnetic order, or give one to a crystal that really has none."], "values": {"sites": {"Sn": {"isomer_shift_mm_per_s": 0.12, "quadrupole_splitting_mm_per_s": 0.49, "Vzz_1e21_V_per_m2": -5.44, "asymmetry": 0.73, "Vzz_axis": "at 22° to its shortest bond (to O)", "contact_hyperfine_field_T": null}}}, "structure": {"cell": {"a": 4.418, "b": 5.418, "c": 4.922, "beta": 91.23}, "sites": [["Mn", "1a", 0, 0, 0], ["Mn", "1b", 0, 0.7101, 0.5], ["Mn", "1c", 0.5, 0.5132, 0], ["Sn", "1d", 0.5, 0.1996, 0.5], ["O", "2e", 0.2144, 0.9637, 0.6804], ["O", "2e", 0.2388, 0.7527, 0.1767], ["O", "2e", 0.2601, 0.2527, 0.1504], ["O", "2e", 0.2636, 0.487, 0.6776]], "relaxed_in": "r²SCAN+U (U = 1.7 eV on Mn)", "starting_structure": "a calculated one from the Alexandria database"}, "ground_state": {"method": "r²SCAN+U", "program": "dft", "energy_above_hull_meV_per_atom": 59, "magnetic_order": "antiferromagnetic"}, "notes_on_the_results": {"notes": ["At Sn the calculation gives a contact hyperfine field of size 2.1 T.", "By Löwdin's projections, Sn's valence shell holds 0.81 s and 1.47 p electrons, of which the p orbital along the axis of Vzz holds 0.50 electrons, and the two across it 0.49 each on average. These counts move charge from anions to cations, so they compare only between sites with like neighbours, and to about 0.03 electron. In our tests an imbalance of under 0.2 electron followed the gradient poorly. In a few test crystals an s electron was worth about +3.6 mm/s of shift, and a p electron −0.4."]}, "run_times": {"this_property": ["r²SCAN single point, 2 runs (24 atoms, spin-polarised): 16 s (48 k-points) and 33 s (180 k-points) on 16 vCPUs (AMD EPYC).", "r²SCAN single point with electric field gradients (24 atoms, 180 k-points, spin-polarised): 51 s on 16 vCPUs (AMD EPYC).", "r²SCAN single point (24 atoms, 180 k-points, spin-polarised): 63 s on 16 vCPUs (AMD EPYC).", "Together these used 43 vCPU-minutes."]}}